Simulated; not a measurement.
{"formula": "K4FeP2S8", "space_group": "P-1", "property": "Mössbauer parameters", "of": {"nucleus": "57Fe"}, "method": {"name": "r²SCAN+rVV10", "program": "dft", "known_error": ""}, "notes": ["The parameters are for atoms at rest. Velocities are for the γ ray of 14.41 keV. The splitting has the sign of eQVzz, for the excited level's tabulated quadrupole moment Q of +160 mb (Stone, IAEA, INDC(NDS)-0833, 2021).", "The isomer shift is against α-iron, at room temperature, from the density at the nucleus by a straight line that is fitted to the measured shifts of 37 sites. It puts iron(III) oxides about 0.1 mm/s too high, and high-spin iron(II) salts as much too low. A negative field opposes the moment. The field isn't given as a value for a crystal with a gap, or with O, S, F, Cl or Br, since in high-spin iron(III) salts the functional gives only about 55% of the measured one, and in high-spin iron(II) salts the orbital and dipolar parts, which are left out, can cancel most of it.", "The gradients are those of the magnetic state, whose order, uneven filling of the orbitals or slight distortion can give a site a gradient or an asymmetry that the structure's symmetry forbids.", "The remaining notes are on the crystal's structure and ground state.", "Without a U, the gap in r²SCAN+rVV10 of a compound with moments on an open d shell can be several times too narrow.", "r²SCAN+rVV10 can choose the wrong magnetic order, or give one to a crystal that really has none."], "caution": "The crystal's structure or ground state is in some doubt; see the notes after the results.", "structure": {"cell": {"a": 6.369, "b": 6.899, "c": 8.867, "alpha": 87.44, "beta": 79.42, "gamma": 82.73}, "sites": [["K", "2i", 0.2694, 0.771, 0.5036], ["K", "2i", 0.2952, 0.3304, 0.1346], ["Fe", "1a", 0, 0, 0], ["P", "2i", 0.1681, 0.2641, 0.7333], ["S", "2i", 0.1424, 0.8001, 0.1714], ["S", "2i", 0.2271, 0.5213, 0.8048], ["S", "2i", 0.231, 0.245, 0.5021], ["S", "2i", 0.3187, 0.0325, 0.8499]], "relaxed_in": "r²SCAN+rVV10", "starting_structure": "a calculated one from the Open Quantum Materials Database"}, "values": {"sites": {"Fe": {"isomer_shift_mm_per_s": 0.41, "quadrupole_splitting_mm_per_s": 0.83, "Vzz_1e21_V_per_m2": 4.92, "asymmetry": 0.24, "Vzz_axis": "at 76° to its shortest bond (to S)", "contact_hyperfine_field_T": null, "spin_moment_in_atomic_sphere_μB": 1.94}}}, "ground_state": {"method": "r²SCAN+rVV10", "program": "dft", "energy_above_hull_meV_per_atom": 39, "magnetic_order": "ferromagnetic", "kind_of_order_is_decided_in_this_method": false}, "notes_on_the_results": {"notes": ["At Fe the calculation gives a contact hyperfine field of −6.3 T.", "By Löwdin's projections, Fe's d orbitals hold 6.73 electrons, and dxy + dx²−y² − (dxz + dyz)/2 − dz² is −0.16, with z along the axis of Vzz. These counts move charge from anions to cations, so they compare only between sites with like neighbours, and to about 0.03 electron. A positive imbalance makes Vzz more positive, but uneven p orbitals, which aren't counted, often outweigh it.", "The remaining notes are on the crystal's structure and ground state.", "The magnetic order is undecided, since the lowest states are too close to rank with confidence.", "The gap depends on the order: in r²SCAN+rVV10 and on the same k-points, another state, with opposed spins and no net moment, has a gap that is 0.08 eV wider."]}, "run_times": {"this_property": ["r²SCAN+rVV10 single point with electric field gradients (15 atoms, 120 k-points, spin-polarised): 24 s on 16 vCPUs (AMD EPYC).", "r²SCAN+rVV10 single point (15 atoms, 120 k-points, spin-polarised): 50 s on 16 vCPUs (Intel Xeon).", "Together these used 20 vCPU-minutes."]}}